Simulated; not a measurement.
{"formula": "LaCeMg2Hg4", "space_group": "R-3m", "property": "Bader charges", "method": {"name": "r²SCAN, with Bader's analysis of the density", "program": "our DFT code", "known_error": "In our tests on over 100 crystals, our DFT code's and VASP's mean charges of an element differed by 0.01 e in the median, and by about 0.3 e at most, in perchlorates, where our DFT code's match a calculation with all the electrons."}, "notes": ["A Bader charge is not an oxidation state: in a salt it's usually smaller, and in an alloy it also counts how the atoms share the space.", "Our own script averages the atoms' charges, and gives any maximum of the density on a bond between two like atoms of a non-metal or metalloid to those atoms.", "Electrons between the atoms, as in an electride, count as an atom's unless the density has a maximum there.", "The values leave out spin–orbit coupling.", "The remaining notes are on the crystal's structure and ground state.", "r²SCAN leaves the 4f electron of trivalent Ce at the Fermi level, which can make an insulator a metal. A partly filled 4f shell has several states in r²SCAN, and a calculation can end in one that is up to 0.1 eV per atom above the lowest.", "r²SCAN can give a metal moments that are too large, or that the real one lacks, and can choose the wrong order."], "caution": "The crystal's structure or ground state is in some doubt; see the notes after the results.", "values": {"mean_charges_e": {"La": 1.45, "Ce": 1.44, "Mg": 1.41, "Hg": -1.42}, "mean_basin_volumes_Å3": {"La": 22.6, "Ce": 21.8, "Mg": 8.7, "Hg": 34.4}}, "structure": {"cell": {"a": 5.201, "c": 25.519}, "sites": [["La", "3a", 0, 0, 0], ["Ce", "3b", 0, 0, 0.5], ["Mg", "6c", 0, 0, 0.2495], ["Hg", "6c", 0, 0, 0.1261], ["Hg", "6c", 0, 0, 0.3762]], "relaxed_in": "r²SCAN", "starting_structure": "a calculated one from the Alexandria database"}, "ground_state": {"method": "r²SCAN", "program": "our DFT code", "energy_above_hull_meV_per_atom": 0, "magnetic_order": "antiferromagnetic", "kind_of_order_is_decided_in_this_method": false}, "notes_on_the_results": {"notes": ["The remaining notes are on the crystal's structure and ground state.", "The magnetic order is undecided, since the lowest states are too close to rank with confidence."]}, "run_times": {"this_property": ["Our DFT code, r²SCAN single point with Bader charges (16 atoms, 250 k-points, spin-polarised): 58 s on 16 vCPUs (AMD EPYC)."]}}